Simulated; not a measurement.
{"title": "Selective deposition: binding and first reactions of MoOCl₄ [tetrachlorooxomolybdenum] on bare Ir(111)", "notation": "A star marks what is bound to the surface.", "series": [{"series": "Selective deposition: MoOCl₄ [tetrachlorooxomolybdenum] on each surface", "what_changes": "the surface"}, {"series": "Selective deposition: each precursor on bare Ir(111)", "what_changes": "the precursor"}], "method": {"slab": "The slab was cut from the bulk crystal, with 4 atomic layers. The lowest 2 are held at the bulk's places. For this record DFT relaxed all but the 32 held atoms of the slab's 64 (Ir₆₄), in a periodic cell of 10.84 by 10.84 Å at 120° (1.02 nm²) that is 25 Å high.", "dft": "Plane-wave PAW DFT, with a cutoff of 570 eV (around which the plane waves fade out), a 3×3 mesh of k-points shifted from Γ by 0.5 and 0.5 of a step, Gaussian smearing of 0.2 eV and a dipole correction. Each gas is one molecule in a box, at the same cutoff. Structures were converged on r²SCAN+rVV10's own forces, to 0.03 eV/Å unless a doubt says otherwise, by our optimiser, in which a learned potential only chooses the next point. Each energy is then a single point with a search for lower electronic states, magnetic ones included. The values in optB88-vdW, rev-vdW-DF2 and RPBE are such single points on r²SCAN+rVV10's structures, and not those methods' own minima or saddles. RPBE has no dispersion term, so can put a state that dispersion binds, as it does a large adsorbed molecule, far too high.", "search_for_poses": "Poses of the whole molecule were proposed by the learned potential PET-MAD-S 1.6.0 and another learned potential, from 208 starts and by brief heating. DFT relaxed 6 of the lowest. The bound state is the lowest that stayed whole, of those and of the reactions' own starts, and a lower one may exist.", "search_for_reactions": "The sorts of reaction were chosen by rule, from the molecule's groups and the face's sites. Each was searched with the potential PET-MAD (PET-MAD-S 1.6, learned from r²SCAN without spin), with D3(BJ) added, from many docked starts at a few sites of each kind and from the lowest poses, by climbing from half-made bonds and by driving them. DFT followed the likeliest paths of the likeliest sorts, going by their tops and by how firmly their products are held. A product is its own path's, and a lower one may lie at another site. A saddle has a negative curvature in DFT, and was followed down on both sides. No barrier was searched for between the gas, the bound state and a path's own start. A lower path, or another reaction altogether, may exist.", "warnings": "The optimiser's points go through the program's interface for dynamics, which can warn of a trajectory's energy whenever the search jumps to an unrelated structure. A real change of electronic state at a given structure shows against its single point, and is then listed as a doubt.", "states": "All of these are r²SCAN+rVV10's, unless a key names another method. An atom's number is its place in the cell, and a bonded neighbour is any atom within about 1.3 times the sum of the covalent radii, which at a saddle can be a mere contact. Energies count from the surface before the step, with any arriving gas far away. An imaginary wavenumber is from DFT's curvature along a direction that the optimiser's model gave, so its size is a lower limit. Where a molecule has no bound empty level, its LUMO is a state of its box. A d band's centre is taken from 10 eV below the Fermi level to 5 eV above. The dipole is the whole cell's, and is positive where its positive end is on top. Lists of vibrations hold the other atoms still, and so can give a smaller imaginary one. Positions are those of the molecule and the atoms that hold it, with the vacuum along +z."}, "known_errors": ["This method's transition states missed our check against measurements: r²SCAN+rVV10 put 18 of 19, mostly of small molecules on silicon and metals, lower against the gas than experiments do, and was off by 0.38 eV on average (76% of their mean size, or 3.7 decades in a rate at 250 °C), and rev-vdW-DF2 by 0.30 eV (59%). A second check judged r²SCAN+rVV10's mean errors by pass marks that we fixed beforehand. Its measurements are mostly of small molecules, and its desorptions mostly of weakly bound ones, near 200 K. The 55 free-energy barriers to desorption from metals were 22% off, mostly too high, which passes, but is no better than guessing one value for all (rev-vdW-DF2 was 30% off, mostly too low, and misses). Without Au and Ag r²SCAN+rVV10's error is 32%, which would miss. The 31 on bare oxides and graphite were 18% off, which passes (rev-vdW-DF2 was 29% off, and misses). The 20 prefactors of desorption were 1.5 decades off, mostly too high, which only just passes, but is no better than guessing one value for all. The 16 free-energy barriers to a first reaction on metals were 26% off, mostly too low, which misses (rev-vdW-DF2 was 26% off, mostly too low, and misses). The 14 free-energy barriers to a layer's decomposition on metals were 51% off, mostly too high, which misses, and is no better than guessing one value for all (rev-vdW-DF2 was 50% off, and misses). The worst was four times too high, in a perfect layer that left its fragments no free site, and 3 more layers gave no value. The 10 chances that a precursor reacts at a collision were 4.2 decades off, too high in 8, which misses, and is no better than guessing one value for all (rev-vdW-DF2 was 4.0 decades off, too high in 8, and misses). About half of those references are our estimates from the dose that saturates a face, whereas the calculation is for its best site. The 12 chances that H₂ or CH₄ reacts at a collision with a metal were 1.6 decades off, too high in 12, which passes (rev-vdW-DF2 was 1.0 decades off, too high in 10, and passes). The 43 full layers' densities were 27% off, which misses. On metals the outcome was right for 42 of 43 molecules that react on heating, and 18 of 27 that leave whole, which misses. Another 5 of its slowest cases hadn't ended. No rate was checked for a precursor of Mo, Ru or Hf, on a native oxide, or for any precursor on a layer.", "In r²SCAN+rVV10, 39 bound states moved by 0.02 eV on average (1% of the binding), and by 0.2 eV at most. The tops of 34 fastest reactions moved by 0.11 eV (11% of the barrier): four were lower by 0.1 to 0.5 eV, and three were higher, the worst by 0.8 and 1.2 eV. Once a slower reaction's top fell by 0.5 eV, which made it the fastest. Both searches share their potentials and their rules for sites, so they can miss the same path.", "Outside the rates, energies are electronic ones, extrapolated to no smearing, with no zero-point, thermal or entropy terms and no spin–orbit coupling. They hold for this slab and coverage, and the slab's size wasn't varied for this case.", "The face is one ideal slab, without steps, defects or impurities other than any that its description names, and it carries one such molecule in each cell.", "These are calculated steps on ideal slabs, and no forecast of whether or where a film grows, even where the methods agree. A rule that we built on such steps called 22 of 50 published cases of selective deposition rightly (44%), where always saying “no selectivity” gets 25."], "doubts": ["Some of these results are doubtful; see the notes after them."], "binding": {"value": {"quantity": "adsorption energy, which is negative where it binds. With its sign turned it's the barrier to desorption, if none lies in the way of adsorption", "eV": {"r²SCAN+rVV10": -3.45, "optB88-vdW": -2.71, "rev-vdW-DF2": -2.78, "RPBE": -0.69}, "agreement": "The slab's 3 methods with dispersion agree on the sign, and span 0.74 eV, or 21% of r²SCAN+rVV10's value. RPBE, without dispersion, has the same sign as r²SCAN+rVV10."}, "relaxed_poses_above_the_lowest_in_r²SCAN+rVV10_eV": "0.00 (it reacted), 0.37, 0.38, 0.59, 0.59, 0.63. These are the relaxations' own energies, before any search for a lower magnetic state.", "held_by": "3 bonds between its Mo and the face's Ir, 3 bonds between its Cl and the face's Ir and 1 bond between its O and the face's Ir", "shortest_distances_Å": {"its Mo to the face's Ir": 2.49, "its Cl to the face's Ir": 2.36, "its O to the face's Ir": 2.05}, "its_most_stretched_bond": "Mo–Cl, by 23%", "states": {"the surface alone": {"bonded_neighbours_Å": {"Ir52": "9 Ir at 2.68 to 2.71", "Ir56": "9 Ir at 2.68 to 2.71"}, "bader_charges_e": {"Ir52": -0.07, "Ir56": -0.07}, "work_function_eV": 5.63, "d_band_centres_from_the_fermi_level_eV": {"Ir52": -2.39, "Ir56": -2.39}, "dipole_e_Å": 0.01}, "the free molecule": {"bonded_neighbours_Å": {"Mo65": "O66 1.65, Cl70 2.29, Cl67 2.29, Cl69 2.29, Cl68 2.29", "Cl67": "Mo65 2.29"}, "bader_charges_e": {"Mo65": 2.39, "Cl67": -0.44}, "homo_lumo_gap_eV": {"r²SCAN+rVV10": 1.66}}, "the bound molecule": {"bonded_neighbours_Å": {"Ir52": "Mo65 2.49, 9 Ir at 2.69 to 2.83", "Ir56": "Cl67 2.36, 9 Ir at 2.69 to 2.77", "Mo65": "O66 1.76, Cl70 2.29, Cl68 2.43, Cl69 2.57, Cl67 2.82, Ir52 2.49, Ir63 2.88, Ir51 2.89", "Cl67": "Ir56 2.36, Mo65 2.82"}, "bader_charges_e": {"Ir52": -0.21, "Ir56": 0.12, "Mo65": 1.91, "Cl67": -0.45, "sum over the atoms from the gas": -0.67}, "work_function_eV": 5.85, "dipole_e_Å": -0.12}}, "vibrations": {"method": "r²SCAN+rVV10, harmonic, with imaginary wavenumbers written as negative", "moving_atoms": "Cl4MoO", "zero_point_energy_less_the_reactants_eV": 0.02, "wavenumbers_per_cm": [757, 411, 383, 305, 286, 280, 270, 221, 200, 175, 163, 135, 129, 107, 84, 75, 65, 52]}, "positions_Å": "Ir51 2.74 1.53 12.71; Ir52 1.36 3.96 12.62; Ir56 4.09 3.95 12.63; Ir63 -0.03 1.50 12.62; Ir64 -1.38 3.94 12.63; Mo65 1.25 2.82 14.83; O66 0.11 1.48 14.67; Cl67 3.71 4.20 14.94; Cl68 2.97 1.12 15.06; Cl69 -0.93 4.17 14.96; Cl70 1.37 3.48 17.02"}, "reactions": [{"sort": "scission of its Mo–Cl bond", "equation": "MoOCl₄ → MoOCl₃* + Cl*", "reacting_bonds": {"where_the_path's_search_began": "with only the ligand brought to an Ir atom bonded to nine Ir", "bonds_to_break": ["Mo65–Cl69"], "pairs_that_the_search_drew_together": ["Cl69–Ir49"]}, "outcome": "One saddle was found on the path.", "doubts": ["Some of these results are doubtful; see the notes after them."], "values": [{"quantity": "barrier, from the bound molecule to the highest saddle", "eV": {"r²SCAN+rVV10": 0.17, "optB88-vdW": 0.15, "rev-vdW-DF2": 0.18, "RPBE": 0.14}, "agreement": "The slab's 3 methods with dispersion span 0.03 eV, or 18% of r²SCAN+rVV10's value."}, {"quantity": "energy of the highest saddle, from the reactants apart", "eV": {"r²SCAN+rVV10": -3.28, "optB88-vdW": -2.56, "rev-vdW-DF2": -2.6, "RPBE": -0.55}, "agreement": "The slab's 3 methods with dispersion agree on the sign, and span 0.72 eV, or 22% of r²SCAN+rVV10's value. RPBE, without dispersion, has the same sign as r²SCAN+rVV10."}, {"quantity": "reaction energy with all the products on the surface, from the reactants apart", "eV": {"r²SCAN+rVV10": -3.64, "optB88-vdW": -2.82, "rev-vdW-DF2": -2.9, "RPBE": -0.78}, "agreement": "The slab's 3 methods with dispersion agree on the sign, and span 0.82 eV, or 23% of r²SCAN+rVV10's value. RPBE, without dispersion, has the same sign as r²SCAN+rVV10."}], "notes": ["In the potential, 8 of the 20 paths that were found reached the product with no saddle."], "states": [{"state": "the path's start", "is": "a minimum", "energy_eV": -3.43, "lengths_Å": {"Mo65–Cl69": 2.56, "Cl69–Ir49": 2.39}, "bonded_neighbours_Å": {"Ir49": "Cl69 2.39, 9 Ir at 2.68 to 2.79", "Mo65": "O66 1.76, Cl70 2.29, Cl68 2.43, Cl69 2.56, Cl67 2.82, Ir52 2.50, Ir63 2.89, Ir64 2.91", "Cl69": "Ir49 2.39, Mo65 2.56"}, "bader_charges_e": {"Ir49": 0.1, "Mo65": 1.91, "Cl69": -0.43, "sum over the atoms from the gas": -0.67}, "work_function_eV": 5.84, "dipole_e_Å": -0.11, "other_bonds_since_the_reactants": "Ir51–Cl67, Ir52–Mo65, Ir63–Mo65, Ir63–Cl68, Ir64–Mo65 and Ir64–O66 formed, and Mo65–Cl67 parted"}, {"state": "the saddle", "is": "a saddle", "energy_eV": -3.28, "lengths_Å": {"Mo65–Cl69": 3.23, "Cl69–Ir49": 2.33}, "imaginary_wavenumber_per_cm": 77, "bonded_neighbours_Å": {"Ir49": "Cl69 2.33, 9 Ir at 2.68 to 2.78", "Mo65": "O66 1.75, Cl70 2.27, Cl68 2.38, Cl67 2.78, Ir52 2.41, Ir63 2.83, Ir64 2.97", "Cl69": "Ir49 2.33"}, "bader_charges_e": {"Ir49": 0.14, "Mo65": 1.9, "Cl69": -0.43, "sum over the atoms from the gas": -0.69}, "work_function_eV": 5.78, "dipole_e_Å": -0.08, "other_bonds_since_the_reactants": "Ir51–Cl67, Ir52–Mo65, Ir63–Mo65, Ir63–Cl68, Ir64–Mo65 and Ir64–O66 formed, and Mo65–Cl67 parted"}, {"state": "the path's end", "is": "a minimum", "energy_eV": -3.64, "lengths_Å": {"Mo65–Cl69": 4.53, "Cl69–Ir49": 2.49}, "bonded_neighbours_Å": {"Ir49": "Cl69 2.49, 9 Ir at 2.64 to 2.76", "Mo65": "O66 1.76, Cl70 2.26, Cl68 2.40, Cl67 2.68, Ir52 2.35, Ir63 2.85, Ir64 3.00", "Cl69": "Ir49 2.49, Ir50 2.50, Ir54 2.51"}, "bader_charges_e": {"Ir49": 0.06, "Mo65": 1.88, "Cl69": -0.36, "sum over the atoms from the gas": -0.73}, "work_function_eV": 5.46, "dipole_e_Å": 0.1, "other_bonds_since_the_reactants": "Ir50–Cl69, Ir51–Cl67, Ir52–Mo65, Ir54–Cl69, Ir63–Mo65, Ir63–Cl68, Ir64–Mo65 and Ir64–O66 formed"}], "vibrations_at_its_top": {"method": "r²SCAN+rVV10, harmonic, with imaginary wavenumbers written as negative", "moving_atoms": "Cl4MoO", "zero_point_energy_less_the_reactants_eV": 0.0, "wavenumbers_per_cm": [777, 399, 367, 305, 292, 285, 275, 200, 186, 169, 141, 120, 105, 76, 72, 60, 54, -75]}, "positions_Å": {"the saddle": "Ir49 0.01 6.31 12.61; Ir51 2.75 1.55 12.62; Ir52 1.39 3.95 12.69; Ir63 -0.02 1.52 12.70; Ir64 -1.42 3.93 12.63; Mo65 0.48 3.32 14.83; O66 -1.17 3.89 14.68; Cl67 2.79 1.79 14.96; Cl68 -0.31 1.08 15.07; Cl69 0.26 6.54 14.92; Cl70 1.31 3.92 16.85", "the path's end": "Ir49 0.00 6.27 12.56; Ir50 -1.39 8.61 12.58; Ir51 2.74 1.56 12.64; Ir52 1.39 3.96 12.68; Ir54 1.39 8.63 12.59; Ir63 -0.03 1.51 12.68; Ir64 -1.41 3.93 12.64; Mo65 0.58 3.33 14.80; O66 -1.04 4.01 14.71; Cl67 2.76 1.78 15.02; Cl68 -0.36 1.14 15.06; Cl69 -0.01 7.82 14.50; Cl70 1.58 4.61 16.38"}, "notes_on_the_results": {"doubts": ["By the path's start, Ir51–Cl67, Ir52–Mo65, Ir63–Mo65 and Ir64–Mo65 formed, and Mo65–Cl67 parted too. The energies include that."]}}], "other_sorts_that_were_searched": [{"sort": "scission of its Mo–O bond", "equation": "MoOCl₄ → MoCl₄* + O*", "outcome": "The potential ranked it behind those above, so DFT didn't follow it."}], "rates": {"about": "Rates are by transition-state theory, from each named method's energies on r²SCAN+rVV10's structures, with a value for each temperature. The spread is the range of the methods' logarithms. rev-vdW-DF2 and optB88-vdW are close kin, so their agreement shows little. Gases are ideal, with their translation, rigid rotation, symmetry number and spin. Calculated vibrations are r²SCAN+rVV10's harmonic ones, of the whole molecule and of the surface's light atoms that it engages. A small imaginary one counts as real, and any under 50 cm⁻¹ is raised to that. Every site is taken to cover 0.2 nm², to match the calculated one, to ignore its neighbours and to trap each molecule that strikes it while it's empty. Desorption follows from that by detailed balance. “At once” marks a constant over kT/h, about 10¹³ s⁻¹, where this theory fails and no spread is given. A reaction's rate is how fast an unreacted site is converted for good, if that were its only reaction. A product can fall back until its by-product leaves, or until a further step uses it up, which is assumed to take a second. Only the time that a site spends unreacted is counted, so a rate can exceed that step's. The rate includes the wait for a molecule, so it can't exceed the collisions, and methods that all reach that limit may still differ on the barrier. Tunnelling, other conformers and a weakly bound molecule's free gliding are left out, so the spread isn't the whole error. These are single steps on an ideal face, and not rates of growth.", "celsius": [150, 250, 350, 450], "gas_pressure_Pa": 10, "log10_collisions_with_a_site_per_second": [4.2, 4.2, 4.1, 4.1], "the_whole_molecule": {"vibrations": "calculated", "entropy_of_adsorption_J_per_mol_K_at_250_C_and_1_bar": -193, "desorption": {"log10_prefactor_per_second_at_250_C": 18.0, "arrhenius_activation_energy_eV_at_250_C": {"r²SCAN+rVV10": 3.34, "rev-vdW-DF2": 2.68, "optB88-vdW": 2.61}, "log10_rate_constant_per_second": {"r²SCAN+rVV10": [-21.8, -14.2, -9.0, -5.3], "rev-vdW-DF2": [-13.9, -7.8, -3.6, -0.7], "optB88-vdW": [-13.1, -7.1, -3.1, -0.2], "spread": [8.7, 7.1, 5.9, 5.1]}}, "log10_share_of_sites_taken_if_it_did_not_react": {"r²SCAN+rVV10": [0.0, 0.0, 0.0, 0.0], "rev-vdW-DF2": [0.0, 0.0, 0.0, 0.0], "optB88-vdW": [0.0, 0.0, 0.0, 0.0], "spread": [0.0, 0.0, 0.0, 0.0]}}, "reactions": [{"equation": "MoOCl₄ → MoOCl₃* + Cl*", "note": "By r²SCAN+rVV10 at 150 °C its product mostly falls back, so its rate rests on the assumed further step, and would be higher if that is quicker, as when its parts move apart on the metal or one of them desorbs.", "vibrations": "calculated", "over_its_transition_state_from_the_bound_molecule": {"log10_prefactor_per_second_at_250_C": 12.9, "arrhenius_activation_energy_eV_at_250_C": {"r²SCAN+rVV10": 0.17, "rev-vdW-DF2": 0.18, "optB88-vdW": 0.15}, "log10_rate_constant_per_second": {"r²SCAN+rVV10": [10.9, 11.2, 11.5, 11.7], "rev-vdW-DF2": [10.7, 11.1, 11.4, 11.6], "optB88-vdW": [11.0, 11.4, 11.6, 11.8], "spread": [0.3, 0.3, 0.2, 0.2]}}, "log10_reverse_rate_constant_per_second": {"r²SCAN+rVV10": [8.0, 8.8, 9.4, 9.8], "rev-vdW-DF2": [8.7, 9.4, 9.9, 10.3], "optB88-vdW": [9.3, 9.9, 10.3, 10.6], "spread": [1.3, 1.1, 0.9, 0.8]}, "log10_rate_of_first_reaching_its_product_per_site_per_second": {"r²SCAN+rVV10": [4.2, 4.2, 4.1, 4.1], "rev-vdW-DF2": [4.2, 4.2, 4.1, 4.1], "optB88-vdW": [4.2, 4.2, 4.1, 4.1], "spread": [0.0, 0.0, 0.0, 0.0]}, "log10_rate_per_site_per_second": {"r²SCAN+rVV10": [2.9, 2.4, 2.1, 1.9], "rev-vdW-DF2": [2.0, 1.7, 1.5, 1.3], "optB88-vdW": [1.8, 1.5, 1.3, 1.2], "spread": [1.1, 0.9, 0.8, 0.7]}}]}, "notes_on_the_results": {"doubts": ["The bound molecule has a bond far longer than in the gas (Mo–Cl, by 23%), so it's only loosely called whole.", "The search for poses also met a reacted state (MoOCl₄ → MoOCl₃* + Cl*) at about -3.8 eV in r²SCAN+rVV10, below the bound molecule and every product on the surface that is given. No path to it is given, so the molecule may be held more firmly than these values and rates suggest."]}, "run_times": ["placing of the adsorbate's starts, by geometry alone: 3 s on 4 vCPUs (AMD EPYC).", "relaxations with a learned potential, and not DFT, 2 runs (70 atoms): 2 to 21 s each on one shared H100.", "anneals by molecular dynamics, and relaxations with a learned potential, and not DFT, 2 runs (70 atoms): 21 to 47 s each on one shared H100.", "search for poses with the learned potential PET-MAD-S 1.6.0 and D3 (70 atoms): 931 s on 16 vCPUs (AMD EPYC).", "r²SCAN+rVV10 relaxation, with the learned potential PET-MAD choosing the steps, 7 runs (64 to 70 atoms): 151 to 2,952 s each on 16 vCPUs (AMD EPYC, Intel Xeon).", "r²SCAN+rVV10 single point, with a search for lower electronic states, 5 runs (64 to 70 atoms): 524 to 4,516 s each on 16 vCPUs (AMD EPYC, Intel Xeon).", "r²SCAN+rVV10 relaxation of a molecule in the DFT code, with the learned potential PET-MAD choosing the steps (6 atoms): 23 s on 8 vCPUs (AMD EPYC).", "r²SCAN+rVV10 single point of a molecule in the DFT code, with a search for lower electronic states (6 atoms): 49 s on 8 vCPUs (Intel Xeon).", "search for the step's paths with the learned potential PET-MAD and D3(BJ), 2 runs (70 atoms): 2,461 to 3,903 s each on 16 vCPUs (AMD EPYC).", "r²SCAN+rVV10 search for saddles and their ends in the DFT code, with the learned potential PET-MAD choosing the steps (70 atoms): 4,673 s on 32 vCPUs (Intel Xeon).", "rev-vdW-DF2 single point of a molecule in the DFT code, with a search for lower electronic states (6 atoms): 36 s on 8 vCPUs (Intel Xeon).", "optB88-vdW single point of a molecule in the DFT code, with a search for lower electronic states (6 atoms): 36 s on 8 vCPUs (Intel Xeon).", "RPBE single point of a molecule in the DFT code, with a search for lower electronic states (6 atoms): 19 s on 8 vCPUs (Intel Xeon).", "rev-vdW-DF2 single point, with a search for lower electronic states, 2 runs (64 to 70 atoms): 335 to 760 s each on 16 vCPUs (AMD EPYC, Intel Xeon).", "optB88-vdW single point, with a search for lower electronic states, 2 runs (64 to 70 atoms): 295 to 402 s each on 16 vCPUs (AMD EPYC).", "RPBE single point, with a search for lower electronic states, 2 runs (64 to 70 atoms): 245 to 1,396 s each on 16 vCPUs (AMD EPYC, Intel Xeon).", "rev-vdW-DF2 single points on 3 structures in the DFT code, with a search for lower electronic states (70 atoms): 1,501 s on 16 vCPUs (AMD EPYC).", "optB88-vdW single points on 3 structures in the DFT code, with a search for lower electronic states (70 atoms): 2,375 s on 16 vCPUs (Intel Xeon).", "RPBE single points on 3 structures in the DFT code, with a search for lower electronic states (70 atoms): 2,157 s on 16 vCPUs (Intel Xeon).", "r²SCAN+rVV10 force constants by finite differences in the DFT code, 3 runs (70 atoms): 1,495 to 5,966 s each on 16 vCPUs (AMD EPYC, Intel Xeon).", "r²SCAN+rVV10 force constants by finite differences in the DFT code (6 atoms): 159 s on 8 vCPUs (AMD EPYC)."]}